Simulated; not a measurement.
{"formula": "Sr2ZnHfSe5", "space_group": "Cmc2_1", "property": "band gap under pressure", "method": {"name": "r²SCAN+rVV10, from cells of slightly less and more volume with the shape and atoms relaxed, at 0 K", "program": "dft", "known_error": "In our tests of r²SCAN on nine mostly stiff crystals without moments, the gap's dE/d ln V was on average 1.0 eV from the measured one and its dE/dP 7 meV per GPa, though a soft crystal's error per GPa can be many times that."}, "notes": ["The slopes leave out spin–orbit coupling, which can change them."], "caution": "The crystal's structure or ground state is in some doubt; see the notes after the results.", "values": {"gap_slope_with_pressure_meV_per_GPa": -50.5, "gap_slope_with_log_volume_eV": 2.4, "least_direct_gap_slope_with_log_volume_eV": 2.14, "hydrostatic_bulk_modulus_GPa": 47.6}, "structure": {"cell": {"a": 4.018, "b": 17.902, "c": 12.694}, "sites": [["Sr", "4a", 0, 0.1098, 0], ["Sr", "4a", 0, 0.1251, 0.3697], ["Zn", "4a", 0, 0.4436, 0.2408], ["Hf", "4a", 0, 0.2088, 0.6654], ["Se", "4a", 0, 0.0588, 0.6331], ["Se", "4a", 0, 0.2855, 0.0232], ["Se", "4a", 0, 0.3032, 0.3106], ["Se", "4a", 0, 0.3544, 0.6801], ["Se", "4a", 0, 0.5006, 0.4081]], "relaxed_in": "r²SCAN+rVV10", "starting_structure": "a calculated one from the Alexandria database"}, "ground_state": {"method": "r²SCAN+rVV10", "program": "dft", "energy_above_hull_meV_per_atom": 24, "band_gap_eV": 0.94, "band_gap_with_spin_orbit_eV": 0.86, "magnetic_order": "none"}, "notes_on_the_results": {"notes": ["With 2% less and more volume (steps of 0.02 in ln V), and the shape and atoms relaxed, the pressure changes by +1.00 and −0.90 GPa, which is a bulk modulus of 47.6 GPa. Each 1% of volume changes a by 0.22%, b by 0.37% and c by 0.41%.", "The r²SCAN+rVV10 gap changes by −49 meV when squeezed and by +47 meV when stretched, so dE/d ln V is 2.40 eV and dE/dP is −50.5 meV per GPa.", "The least direct gap changes by −44 meV when squeezed and by +42 meV when stretched, so its dE/d ln V is 2.14 eV and its dE/dP is −45.0 meV per GPa.", "The remaining notes are on the crystal's structure and ground state.", "At its size, the gap in r²SCAN+rVV10 is typically 20 to 40% too narrow, by our tests, and can be under half the real one."]}, "run_times": {"this_property": ["r²SCAN+rVV10 relaxation in a fixed cell, 6 runs (18 atoms, 120 k-points): from 38 s (6 steps) to 1.8 min (4 steps) on 16 vCPUs, summing to 8.1 min.", "r²SCAN+rVV10 single point with band energies, 3 runs (18 atoms, 81 k-points, bands at 54 k-points): 48 to 95 s each on 16 vCPUs (Intel Xeon), summing to 3.5 min.", "Together these used 3.1 vCPU-hours."]}}